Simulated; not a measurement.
{"formula": "FeInF6", "space_group": "P-31c", "property": "magnetic ground state among collinear orders", "method": {"name": "r²SCAN+U (U = 2.5 eV on Fe)", "program": "dft", "known_error": "On oxides and halides with a U in our tests, it told rightly whether a magnet has a net moment or is an antiferromagnet in 158 of 184, missed measured ordered moments by 0.3 μB on average, and gave an order to 10 of 11 that really have none. Its competing phases and elements may have used any of our builds. Put on one zero, their energies agreed within 0.13 meV per atom in nine of ten, but about one magnetic run in fifty ended in another state."}, "notes": ["The moments are spins alone, and a site's is that within a sphere whose radius is about 0.4 of its atom's shortest bond.", "In our tests on five chlorides and bromides, the gap in r²SCAN with a U was up to 1.5 eV too narrow. We have tested no fluoride, whose gap may be several eV too narrow."], "caution": "Some of these results are doubtful; see the notes after them.", "structure": {"cell": {"a": 5.055, "c": 9.48}, "sites": [["Fe", "2c", "1/3", "2/3", 0.25], ["In", "2b", 0, 0, 0], ["F", "12i", 0.0331, 0.3484, 0.1292]], "relaxed_in": "r²SCAN+U (U = 2.5 eV on Fe)", "starting_structure": "a calculated one from the Alexandria database"}, "values": {"magnetic_order": "antiferromagnetic", "kind_of_order_is_decided_in_this_method": true, "net_moment_μB_per_formula_unit": 0.0, "site_moments_μB": {"Fe": [4.11, -4.11], "F": [0.08, -0.08]}, "list_of_orders": [{"order": "the ground state's order (spins opposed in none of the Fe–Fe pairs at 5.05 Å and all at 5.57 Å)", "energy_meV_per_magnetic_atom": -3.4}, {"order": "spins opposed in 2/3 of the Fe–Fe pairs at 5.05 Å and 2/3 at 5.57 Å", "energy_meV_per_magnetic_atom": -3.3}, {"order": "spins opposed in 2/3 of the Fe–Fe pairs at 5.05 Å and half at 5.57 Å", "energy_meV_per_magnetic_atom": -2.7}, {"order": "spins opposed in 2/3 of the Fe–Fe pairs at 5.05 Å and 1/3 at 5.57 Å", "energy_meV_per_magnetic_atom": -2.1}, {"order": "parallel spins", "energy_meV_per_magnetic_atom": 0}]}, "ground_state": {"method": "r²SCAN+U", "program": "dft", "energy_above_hull_meV_per_atom": 13}, "notes_on_the_results": {"notes": ["By their coarse meshes of k-points, the list's energies can be several meV off.", "Spins are parallel out to 5.05 Å, and opposed in all of the Fe–Fe pairs at 5.57 Å and in all at 7.52 Å. The spins form alternating (001) layers, 4.7 Å apart.", "This is the lowest state found from seven collinear starts. The list's distances and energies, per Fe, are from rougher runs with fewer k-points, on the structure relaxed from parallel spins. With the full k-points, and relaxed only where that promised a gain, this state lies 3.4 meV per Fe below parallel spins. Relaxing this order promised next to no gain, so its structure is the one to which the parallel start relaxed. The list leaves out further states, from −1.7 up."]}}